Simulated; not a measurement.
{"formula": "Tl2BaMo2O8", "space_group": "R-3m", "property": "electric field gradients and quadrupole couplings", "method": {"name": "r²SCAN", "program": "dft", "known_error": "In our tests on 74 crystals, 83 quadrupole couplings of various elements lay typically 10% from the measured ones, and within 25% four times in five, though small ones can be far off."}, "notes": ["The gradients are for atoms at rest. Vzz is the tensor's principal value of largest size. A coupling is the size of eQVzz/h, for the isotope's tabulated quadrupole moment Q (Stone, IAEA, INDC(NDS)-0833, 2021). A site's number counts its element's sites in the structure's order.", "Spin–orbit coupling is left out, which can move the gradients at and beside Tl. In our tests it moved some heavy elements' by next to nothing, and Bi's in Bi₂Se₃ by over half.", "We haven't compared a gradient at Tl with measurement, so the known error doesn't cover it.", "The remaining notes are on the crystal's structure and ground state.", "In a wide-gap oxide of Ti, V, Nb, Ta, Mo or W, the gap in r²SCAN is typically 0 to 15% below the measured edge of absorption, by our tests."], "structure": {"cell": {"a": 6.061, "c": 22.039}, "sites": [["Tl", "6c", 0, 0, 0.1944], ["Ba", "3a", 0, 0, 0], ["Mo", "6c", 0, 0, 0.4018], ["O", "6c", 0, 0, 0.322], ["O", "18h", 0.1602, 0.8398, 0.5727]], "relaxed_in": "r²SCAN", "starting_structure": "a calculated one from the Materials Cloud three-dimensional crystals database, as copied in the data set Massive Atomic Diversity"}, "values": {"sites": {"Tl": {"Vzz_1e21_V_per_m2": -7.83, "asymmetry": 0.0}, "Ba": {"Vzz_1e21_V_per_m2": -20.3, "asymmetry": 0.0, "isotope": "137Ba", "quadrupole_coupling_size_MHz": 116, "highest_NQR_line_MHz": 58.1}, "Mo": {"Vzz_1e21_V_per_m2": 2.65, "asymmetry": 0.0, "isotope": "95Mo", "quadrupole_coupling_size_MHz": 1.41, "highest_NQR_line_MHz": 0.423}, "O1": {"Vzz_1e21_V_per_m2": 0.9, "asymmetry": 0.0, "Vzz_axis": "along c (towards a neighbouring Mo)", "isotope": "17O", "quadrupole_coupling_size_MHz": 0.554, "highest_NQR_line_MHz": 0.166}, "O2": {"Vzz_1e21_V_per_m2": 1.38, "asymmetry": 0.15, "Vzz_axis": "towards a neighbouring Mo", "isotope": "17O", "quadrupole_coupling_size_MHz": 0.852, "highest_NQR_line_MHz": 0.254}}}, "ground_state": {"method": "r²SCAN", "program": "dft", "energy_above_hull_meV_per_atom": 12, "magnetic_order": "none"}, "notes_on_the_results": {"notes": ["By Löwdin's projections, O1's p orbital along the axis of Vzz holds 1.54 electrons, and the two across it 1.63 each on average; O2's p orbital along the axis of Vzz holds 1.54 electrons, and the two across it 1.63 each on average. These counts move charge from anions to cations, so they compare only between sites with like neighbours, and to about 0.03 electron. In our tests an imbalance of under 0.2 electron followed the gradient poorly."]}, "run_times": {"this_property": ["r²SCAN single point with electric field gradients (13 atoms, 196 k-points): 16 s on 4 vCPUs (AMD EPYC).", "r²SCAN single point (13 atoms, 196 k-points): 20 s on 4 vCPUs (AMD EPYC).", "Together these used 2.4 vCPU-minutes."]}}